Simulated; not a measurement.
{"formula": "HfZr4N", "space_group": "C2/c", "property": "plasma frequency and Fermi velocity", "method": {"name": "r²SCAN", "program": "The DFT code and BoltzTraP2 26.3.1", "known_error": "In our tests on 28 metals, its plasma frequencies missed the measured ones by 13% in the median and were mostly too high, most of all in the magnets Fe and FeSn, at 1.7 and 2.6 times the measured."}, "notes": ["BoltzTraP2 interpolated the bands from 237 irreducible k-points. The sums over the Fermi surface are at 300 K, without spin–orbit coupling. The plasma frequency is Drude's, unscreened. All electrons are taken to have one mean free path λ, which isn't calculated. Correlations that make electrons heavier are left out."], "structure": {"cell": {"a": 14.256, "b": 5.655, "c": 6.122, "beta": 104.21}, "sites": [["Hf", "4e", 0, 0.0834, 0.25], ["Zr", "8f", 0.1019, 0.4111, 0.952], ["Zr", "8f", 0.2033, 0.0747, 0.6575], ["N", "4c", 0.25, 0.25, 0]], "relaxed_in": "r²SCAN", "starting_structure": "a calculated one from the Alexandria database"}, "values": {"plasma_frequency_eV": 2.1, "rms_fermi_velocity_1e5_m_per_s": 2.41, "resistivity_times_mean_free_path_1e-16_ohm_m2": 28.5, "lowest_plasma_frequency_eV": 1.65, "highest_plasma_frequency_eV": 2.46, "resistivity_times_mean_free_path_along_best_axis_1e-16_ohm_m2": 20.3, "resistivity_times_mean_free_path_along_worst_axis_1e-16_ohm_m2": 42.8}, "ground_state": {"method": "r²SCAN", "program": "dft", "energy_above_hull_meV_per_atom": 34, "magnetic_order": "none"}, "notes_on_the_results": {"notes": ["The plasma frequency is 2.46 eV along b, 2.12 at 24° from c and 1.65 at 24° from the normal to the bc plane, with a root mean square of 2.10.", "The resistivity times λ is 20.3 × 10⁻¹⁶ Ω m² along b, 30.6 at 29° from c and 42.8 at 29° from the normal to the bc plane, with a harmonic mean of 28.5."]}, "run_times": {"this_property": ["r²SCAN single point with band energies, 3 runs (12 atoms, 216 k-points): from 14 s (bands at 320 k-points) to 18 s (bands at 237 k-points) on 16 vCPUs (AMD EPYC), summing to 48 s.", "BoltzTraP2, band interpolation and Boltzmann transport, 2 runs (12 atoms, 9 bands): 3 s (104 irreducible k-points) and 3 s (237 irreducible k-points) on 4 vCPUs (AMD EPYC).", "Together these used 13 vCPU-minutes."]}}